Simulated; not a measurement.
{"formula": "Bi5Nb3O15", "space_group": "Pnc2", "property": "Seebeck coefficient against doping and temperature", "of": {"carriers": "electrons"}, "method": {"name": "Boltzmann equation at a constant relaxation time, on r²SCAN's bands with spin–orbit coupling and without rVV10", "program": "The DFT code and BoltzTraP2 26.3.1", "known_error": "In our only tests with gaps over 1 eV in r²SCAN, on three oxides and TiCoSb, whose gaps reach 2.2 eV, it fell short of all 14 measured coefficients, typically by a third. Our checks add no k-points between the lines that a note describes, so a value can occasionally be off by several times what they show, above all where many bands cross near an edge, as in a supercell."}, "notes": ["Each mass is that of one parabolic band with as many electrons and the same conductivity or Seebeck coefficient.", "While one sign of carrier conducts, the coefficient depends on how the relaxation time changes with energy, and not on its length. The second set of values has scattering in proportion to the density of states, which in doped crystals missed measurements by more, nearly always falling short, and sometimes had the wrong sign.", "The highest power factor is sought among the dopings of 10¹⁷ to 10²¹ per cm³ that give the coefficient the carriers' own sign, and leave the Fermi level within 0.5 eV of the gap.", "Doping only moves the Fermi level in the static crystal's bands, which is crude at 10²¹ per cm³. Phonon drag and polarons are left out, and whether the crystal can be so doped or so heated isn't calculated.", "The remaining notes are on the crystal's structure and ground state.", "The gap in r²SCAN+rVV10 is typically 20 to 30% too narrow, by our tests."], "caution": "Some of these results are doubtful; see the notes after them.", "structure": {"cell": {"a": 21.428, "b": 5.459, "c": 5.53}, "sites": [["Bi", "2a", 0, 0, 0], ["Bi", "4c", 0.257, 0.0097, 0.0581], ["Bi", "4c", 0.3765, 0.5206, 0.0155], ["Nb", "2b", 0.5, 0, 0.0751], ["Nb", "4c", 0.1093, 0.0004, 0.5808], ["O", "2a", 0, 0, 0.6177], ["O", "4c", 0.0904, 0.771, 0.8681], ["O", "4c", 0.0885, 0.2445, 0.853], ["O", "4c", 0.1919, 0.0082, 0.5864], ["O", "4c", 0.3063, 0.7496, 0.3251], ["O", "4c", 0.3084, 0.2444, 0.3134], ["O", "4c", 0.4117, 0.5922, 0.6356], ["O", "4c", 0.4804, 0.2458, 0.3635]], "relaxed_in": "r²SCAN+rVV10", "starting_structure": "a calculated one from the Materials Project"}, "values": {"net_doping_per_cm3": [1e+18, 1e+19, 1e+20, 1e+21], "seebeck_coefficient_microvolt_per_K": {"300 K": [-514, -317, -129, -19], "600 K": [-581, -383, -187, -41], "900 K": [-619, -420, -223, -63]}, "seebeck_coefficient_with_scattering_by_density_of_states_microvolt_per_K": {"300 K": [-488, -292, -118, 8], "600 K": [-564, -367, -174, 1], "900 K": [-599, -401, -204, -10]}, "seebeck_coefficient_by_axis_microvolt_per_K": {"a": {"300 K": [null, null, null, -205], "600 K": [null, null, null, -187], "900 K": [null, null, null, -189]}, "b": {"300 K": [-515, -317, -129, -18], "600 K": [-581, -383, -187, -40], "900 K": [-618, -420, -223, -63]}, "c": {"300 K": [-514, -317, -129, -19], "600 K": [-581, -383, -187, -41], "900 K": [-619, -421, -224, -63]}}, "conductivity_over_relaxation_time_1e18_per_ohm_m_s": {"300 K": [0.03, 0.3, 3.0, 23], "600 K": [0.03, 0.3, 2.9, 23], "900 K": [0.028, 0.28, 2.8, 22]}, "conductivity_over_relaxation_time_by_axis_1e18_per_ohm_m_s": {"a": {"300 K": [null, null, null, 0.0082], "600 K": [null, null, null, 0.011], "900 K": [null, null, null, 0.013]}, "b": {"300 K": [0.048, 0.48, 4.7, 36], "600 K": [0.046, 0.46, 4.6, 36], "900 K": [0.044, 0.44, 4.4, 34]}, "c": {"300 K": [0.043, 0.43, 4.3, 33], "600 K": [0.042, 0.42, 4.2, 33], "900 K": [0.041, 0.41, 4.0, 32]}}, "undoped_seebeck_coefficient_microvolt_per_K": {"900 K": -892}, "undoped_seebeck_coefficient_with_scattering_by_density_of_states_microvolt_per_K": {"900 K": -1039}, "undoped_seebeck_coefficient_by_axis_microvolt_per_K": {"a": {"900 K": 1031}, "b": {"900 K": -889}, "c": {"900 K": -895}}, "undoped_conductivity_over_relaxation_time_1e18_per_ohm_m_s": {"900 K": 0.00013}, "undoped_conductivity_over_relaxation_time_by_axis_1e18_per_ohm_m_s": {"a": {"900 K": 1.1e-07}, "b": {"900 K": 0.0002}, "c": {"900 K": 0.00018}}, "undoped_carriers_of_each_sign_per_cm3": {"900 K": 4100000000000000.0}, "fermi_level_above_the_conduction_band_bottom_eV": {"300 K": [-0.1, -0.03, 0.05, 0.38], "600 K": [-0.24, -0.12, 0.02, 0.37], "900 K": [-0.39, -0.21, -0.02, 0.35]}, "conductivity_mass_in_electron_masses": {"300 K": [0.93, 0.93, 0.93, 1.2], "600 K": [0.95, 0.95, 0.97, 1.2], "900 K": [0.99, 1.0, 1.0, 1.3]}, "seebeck_mass_in_electron_masses": {"300 K": [1.2, 1.2, 1.1, 0.62], "600 K": [0.99, 0.98, 0.92, 0.69], "900 K": [0.88, 0.88, 0.84, 0.71]}, "highest_power_factor_over_relaxation_time_1e10_W_per_m_K2_s": {"300 K": 5.2, "600 K": 10, "900 K": 15}, "doping_at_that_power_factor_per_cm3": {"300 K": 7e+19, "600 K": 1e+20, "900 K": 2e+20}, "seebeck_coefficient_at_that_power_factor_microvolt_per_K": {"300 K": -159, "600 K": -168, "900 K": -169}, "gap_of_these_bands_eV": 1.81}, "ground_state": {"method": "r²SCAN+rVV10", "program": "dft", "energy_above_hull_meV_per_atom": 14, "magnetic_order": "none"}, "notes_on_the_results": {"notes": ["The bands have a gap of 1.81 eV, against a gap of 1.72 eV without spin–orbit coupling.", "The sums count the calculated bands' states within 1.2 eV of the band edges, with BoltzTraP2's limit on the Fermi function's argument (fd._FD_XMAX) set to 60. For the second set, our script finds the mean squared velocity at each energy in bins of 0.005 meV, on up to eight randomly shifted k-meshes.", "BoltzTraP2 interpolated the bands from 486 k-points that symmetry leaves distinct, and misses further points near the edges by about 2 meV. The crystal's lattice planes lie up to 21.4 Å apart, so each k-point near a band edge was put on a line of 16 across the zone, at right angles to those planes. As a check, the sums were repeated with lines of half as many, and with a Fourier series that is smoother from one line to the next, each time with other random shifts. That changes the given tables of Seebeck coefficients and conductivities by 5% or less, with a coefficient's size taken as at least 86 μV/K and at most 500. Any that it changes by over 5%, or doesn't give, is null, as is an axis's coefficient wherever its conductivity is. So is any mass or power factor that rests on one, or itself changes by over 10%, or whose best doping isn't settled.", "The undoped values hang on the gap, and the coefficient above all on the assumption that electrons and holes have the same relaxation time. At 900 K they hold only for a perfect crystal, since a real one's defects can outnumber so few carriers. At 300 and 600 K so few carriers cross the gap that they aren't given.", "The values without an axis are for grains of all orientations side by side. It can conduct under 5% as well along a as it does at best, so the coefficient there is of little use."]}, "run_times": {"this_property": ["r²SCAN single point (46 atoms, 16 k-points): 37 s on 4 vCPUs (AMD EPYC).", "r²SCAN single point (46 atoms, 64 k-points): 38 s on 16 vCPUs (AMD EPYC).", "r²SCAN single point with band energies, 2 runs (46 atoms, 16 k-points): 26 s (bands at 10 k-points) and 49 s (bands at 50 k-points) on 16 vCPUs (AMD EPYC).", "r²SCAN+SOC single point with band energies, 3 runs (46 atoms, 16 k-points): from 1.9 min (bands at 25 k-points) to 3.4 min (bands at 53 k-points) on 16 vCPUs (AMD EPYC), summing to 7.9 min.", "r²SCAN+SOC single point with band energies, 4 runs (46 atoms, 16 k-points): from 13 min (bands at 100 k-points) to 28 min (bands at 101 k-points) on 16 vCPUs (Intel Xeon), summing to 68 min.", "BoltzTraP2, band interpolation and Boltzmann transport, 3 runs (46 atoms, 42 bands): from 35 s (270 irreducible k-points) to 95 s (486 irreducible k-points) on 4 vCPUs (Intel Xeon), summing to 3.4 min.", "Together these used 21 vCPU-hours."]}}